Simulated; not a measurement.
{"formula": "LiMn(CO3)(SO4)", "space_group": "P2_1", "property": "orbital make-up of the electronic states", "method": {"name": "r²SCAN+U (U = 1.7 eV on Mn), with Löwdin's projections of the states", "program": "our DFT code", "known_error": "In our tests on eleven compounds of Cr to Ni, VASP's U, which acts on other orbitals than our DFT code's, gave the d states 1 to 9 points more of the valence edge, in one made the lowest empty state another band's, and moved the d states' centre up by up to 0.4 eV and the anion's p down by up to 0.6 in the five where those were compared, while another choice of orbitals often changes a share by 10 to 60% of itself."}, "notes": ["Our DFT code projects the states on free atoms' orbitals, made orthogonal by Löwdin's method, and our own script averages over energy, so counts and shares are approximate.", "A shell's centre is the mean energy of the middle 80% of its filled states, over all its element's atoms, and its marks are the means around their 10% and 90% points. Its count includes its share of the bonds, so a formally empty shell has one too.", "What a shell has below the lowest energy that is counted, as in the 2s bands of N, O and F, is left out, so its count can be short.", "Energies are from the valence-band top, and states are counted down to −12 eV. A shell may have gaps between its marks, so its centre is a mean and needn't be a level. Weight in a distant band can pull a mark far out, and the centre too.", "The U lowers the filled states of the shell that it acts on and raises the empty ones, so these figures depend on its size.", "The shares of the highest filled and the lowest empty state are means over any states that are degenerate with them. Those within 0.3 eV can differ, since a flatter band nearby can outweigh that state.", "The rest of the states lies in shells that aren't named, such as most elements' outer s, or in no orbital, as between the atoms. Most metals' empty p shells aren't projected on, so their neighbours' counts and shares take in part of that weight.", "The remaining notes are on the crystal's structure and ground state.", "In our tests on oxides, the gap in r²SCAN with a U missed measured ones by 0.5 eV on average, and was about as often too wide as too narrow.", "r²SCAN+U can choose the wrong magnetic order, or give one to a crystal that really has none."], "caution": "The crystal's structure or ground state is in some doubt; see the notes after the results.", "structure": {"cell": {"a": 4.99, "b": 6.721, "c": 8.513, "beta": 94.2}, "sites": [["Li", "2a", 0.2038, 0, 0.3166], ["Mn", "2a", 0.2306, 0.2737, 0.8436], ["C", "2a", 0.295, 0.2675, 0.5715], ["S", "2a", 0.2531, 0.777, 0.9145], ["O", "2a", 0.0592, 0.2802, 0.6317], ["O", "2a", 0.1243, 0.7878, 0.0667], ["O", "2a", 0.1586, 0.6014, 0.8247], ["O", "2a", 0.2022, 0.9559, 0.8216], ["O", "2a", 0.3295, 0.2253, 0.4352], ["O", "2a", 0.4507, 0.2551, 0.0428], ["O", "2a", 0.488, 0.2965, 0.6838]], "relaxed_in": "r²SCAN+U (U = 1.7 eV on Mn)", "starting_structure": "a calculated one from the Materials Project"}, "values": {"filled_shells": {"Mn 3d": {"electrons_per_atom": 4.9, "centre_eV": -3.14, "lower_mark_eV": -6.2, "upper_mark_eV": -0.7}, "C 2p": {"electrons_per_atom": 1.4, "centre_eV": -5.91, "lower_mark_eV": -6.8, "upper_mark_eV": -4.3}, "S 3p": {"electrons_per_atom": 1.2, "centre_eV": -6.83, "lower_mark_eV": -7.8, "upper_mark_eV": -3.6}, "O 2p": {"electrons_per_atom": 4.8, "centre_eV": -3.46, "lower_mark_eV": -7.5, "upper_mark_eV": -0.9}}, "shares_within_0.3_eV_of_the_valence_band_top_percent": {"O 2p": 57, "Mn 3d": 38, "S 3p": 1, "the rest": 5}, "shares_within_0.3_eV_of_the_conduction_band_bottom_percent": {"O 2p": 49, "Mn 3d": 46, "S 3p": 1, "the rest": 5}, "shares_of_the_highest_filled_state_percent": {"O 2p": 61, "Mn 3d": 34, "the rest": 4}, "shares_of_the_lowest_empty_state_percent": {"O 2p": 49, "Mn 3d": 46, "S 3p": 1, "the rest": 5}}, "ground_state": {"method": "r²SCAN+U", "program": "our DFT code", "energy_above_hull_meV_per_atom": 63, "magnetic_order": "antiferromagnetic"}, "notes_on_the_results": {"notes": ["The remaining notes are on the crystal's structure and ground state.", "The electrons with a U may settle in several states, and this is the lowest that a search found in this cell."]}, "run_times": {"this_property": ["Our DFT code, r²SCAN+U single point with density of states (44 atoms, 45 k-points, 396-point k-mesh for the density of states, spin-polarised): 24 min on 16 vCPUs (Intel Xeon)."]}}